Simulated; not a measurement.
{"formula": "BiScO3", "space_group": "Pnma", "property": "effective masses", "method": {"name": "r²SCAN without spin–orbit coupling or phonons, as the bare bands' conductivity masses, averaged over each edge's carriers at 300 K", "program": "The DFT code and BoltzTraP2 26.3.1"}, "notes": ["A carrier's mass is the harmonic mean over directions.", "The distance to the next band is the least at one k-point, among the states within 0.1 eV of the edge.", "Spin–orbit coupling on its heavy atoms can change the masses markedly.", "Coordinates of k are in the reciprocal axes of the conventional cell.", "The remaining notes are on the crystal's structure and ground state.", "With spin–orbit coupling a gap in r²SCAN is usually too narrow, so it needn't be nearer the real one than the gap without."], "caution": "Some of these results are doubtful; see the notes after them.", "values": {"electron_mass_mₑ": 0.55, "electron_masses_by_direction_mₑ": {"along b": 0.38, "along c": 0.66, "along a": 0.77}, "electron_density_of_states_mass_mₑ": 0.57, "effective_density_of_conduction_states_at_300_K_per_cm3": 1.1e+19, "conduction_bottom_at": "Γ", "distance_to_the_next_conduction_band_eV": 0.57, "hole_mass_mₑ": 3.7, "hole_masses_by_direction_mₑ": {"along c": 3.5, "along b": 3.6, "along a": 3.8}, "hole_density_of_states_mass_mₑ": 3.9, "effective_density_of_valence_states_at_300_K_per_cm3": 2e+20, "valence_top_at": "zone-boundary point k = (0, 0, 0.5)", "distance_to_the_next_valence_band_eV": 0.0}, "structure": {"cell": {"a": 11.66, "b": 16.195, "c": 5.834}, "sites": [["Bi", "4c", 0.111, 0.25, 0.1883], ["Bi", "4c", 0.3792, 0.25, 0.8206], ["Bi", "8d", 0.1349, 0.0007, 0.321], ["Sc", "8d", 0.1212, 0.1251, 0.7542], ["Sc", "8d", 0.1285, 0.6247, 0.7509], ["O", "4c", 0.1626, 0.25, 0.8207], ["O", "4c", 0.3255, 0.25, 0.1829], ["O", "8d", 0.0092, 0.1482, 0.0369], ["O", "8d", 0.015, 0.6543, 0.4661], ["O", "8d", 0.0815, 0.5007, 0.6852], ["O", "8d", 0.233, 0.1043, 0.4671], ["O", "8d", 0.2551, 0.0927, 0.9731]], "relaxed_in": "r²SCAN", "starting_structure": "a measured one from the Crystallography Open Database"}, "ground_state": {"method": "r²SCAN", "program": "dft", "energy_above_hull_meV_per_atom": 25, "magnetic_order": "none"}, "notes_on_the_results": {"notes": ["Two bands meet at the valence top.", "The remaining notes are on the crystal's structure and ground state.", "The ground state's band edges weren't searched for again with spin–orbit coupling, so its gap with that may be too wide.", "Without spin–orbit coupling, a wide gap in r²SCAN of an oxide of Bi is typically within about 10% of the measured edge of absorption."], "on_the_method": {"known_error": "We have no test on bands as narrow as its holes', whose masses depend strongly on the functional, and whose real carriers often hop as small polarons."}}, "run_times": {"this_property": ["r²SCAN single point with band energies, 8 runs (80 atoms, 8 k-points): from 56 s (bands at 18 k-points) to 5.7 min (bands at 243 k-points) on 16 vCPUs (AMD EPYC), summing to 25 min.", "BoltzTraP2, band interpolation and Boltzmann transport (80 atoms, 18 bands, 452 irreducible k-points): 7 s on 4 vCPUs (Intel Xeon).", "Together these used 6.8 vCPU-hours."]}}